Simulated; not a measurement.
{"formula": "Ga2TeSe4", "space_group": "I4/m", "property": "dielectric response", "method": {"name": "r²SCAN perturbation theory for the field, and r²SCAN+rVV10 finite displacements for the vibrations, at 0 K", "program": "dft", "known_error": "In our tests against measurements, in r²SCAN, electronic permittivities of main-group and closed-shell compounds were typically 4% too high (65 crystals), and static ones under 20 were 4% off (85, mostly measured at room temperature)."}, "notes": ["The indices and the reflectance, at normal incidence, hold well below the gap and above the vibrations, and the polarisability is by Clausius and Mossotti's relation. A single permittivity is a mean over directions, and the single index and the reflectance follow from the mean electronic permittivity. The principal indices are listed lowest first, and the birefringence is their spread.", "Tensors have x along a and y in the plane of a and b, and a Born tensor is that of the atom at its site's listed position, with a row for each direction of the field.", "The listed frequencies are harmonic, at Γ and transverse, with each degenerate set given once. Stability away from Γ wasn't calculated.", "The values leave out spin–orbit coupling.", "The remaining notes are on the crystal's structure and ground state.", "The gap in r²SCAN+rVV10 is typically 20 to 30% too narrow, by our tests."], "values": {"static_permittivity": 18.2, "electronic_permittivity": 9.12, "ionic_permittivity": 9.04, "refractive_index": 3.02, "principal_refractive_indices": [2.675, 3.179, 3.179], "birefringence": 0.504, "reflectance_below_the_gap": 0.253, "electronic_polarisability_Å3_per_formula_unit": 31.5, "static_permittivity_tensor": [[22.3, 0, 0], [0, 22.3, 0], [0, 0, 9.92]], "electronic_permittivity_tensor": [[10.1, 0, 0], [0, 10.1, 0], [0, 0, 7.15]], "born_charges_e": [{"site": "Ga", "mean": 2.74, "tensor": [[2.36, 1.24, 0], [-1.24, 2.36, 0], [0, 0, 3.48]]}, {"site": "Te", "mean": 3.15, "tensor": [[4.99, -1.11, 0], [1.11, 4.99, 0], [0, 0, -0.53]]}, {"site": "Se", "mean": -2.16, "tensor": [[-1.15, -0.2, 0], [0.49, -3.71, 0], [0, 0, -1.61]]}], "infrared_active_frequencies_cm-1": [91, 105, 120, 233, 238], "permittivity_that_each_adds": [1.78, 0.15, 5.4, 0.77, 0.93], "other_optical_frequencies_cm-1": [84, 127, 130, 163, 170, 204, 211, 289], "highest_polar_longitudinal_frequency_cm-1": 269}, "structure": {"cell": {"a": 7.509, "c": 6.402}, "sites": [["Ga", "4d", 0, 0.5, 0.25], ["Te", "2a", 0, 0, 0], ["Se", "8h", 0.1769, 0.3329, 0]], "relaxed_in": "r²SCAN+rVV10", "starting_structure": "a calculated one, made by putting other elements into a structure from the Materials Project or the Crystallography Open Database and relaxing it with the learned potential PET-OMat"}, "ground_state": {"method": "r²SCAN+rVV10", "program": "dft", "energy_above_hull_meV_per_atom": 0, "magnetic_order": "none"}, "notes_on_the_results": {"notes": ["Of the 9.04 that the ions add to the mean permittivity, 5.40 comes from the vibration at 120 cm⁻¹ (kinetic energy 71% Se and 24% Te), 1.78 from that at 91 cm⁻¹ (51% Te, 32% Se and 17% Ga) and 0.93 from that at 238 cm⁻¹ (54% Ga and 43% Se). The polar vibrations' mean frequency, weighted by what each adds and taken over inverse squares, is 119 cm⁻¹.", "The lowest optical vibration's kinetic energy is 55% Ga and 45% Se, and the highest one's 61% Ga and 39% Se.", "The structure's symmetry forbids piezoelectricity."]}, "run_times": {"this_property": ["r²SCAN+rVV10 finite-difference Γ-point phonons with their ground state (7 atoms, 96 k-points): 23 s on 16 vCPUs (AMD EPYC).", "r²SCAN DFPT permittivity and Born charges with their ground state (7 atoms, 96 k-points, further k-points of its own for the field's response): 13 s on 16 vCPUs (AMD EPYC).", "Together these used 9.6 vCPU-minutes."]}}